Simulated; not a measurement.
{"formula": "VNi2Ru", "space_group": "P4/mmm", "property": "Mössbauer parameters", "of": {"nucleus": "99Ru"}, "method": {"name": "r²SCAN", "program": "dft", "known_error": "In our tests its isomer shifts missed 11 measured ones by 0.06 mm/s on average, of a range of 1.9."}, "notes": ["The parameters are for atoms at rest. Velocities are for the γ ray of 89.4 keV. The coupling is eQVzz, for the excited level's tabulated quadrupole moment Q of +231 mb (Stone, IAEA, INDC(NDS)-0833, 2021).", "The hyperfine field rests on the calculated magnetic order, leaves out its orbital and dipolar parts, which can be as large, and isn't given as a value. In our tests on two oxides, with parallel spins, it was 0.9 and 2.9 times the measured one.", "The isomer shift is against Ru metal, from the density at the nucleus by a straight line that is fitted to the measured shifts of 11 sites. Four of those are complex ions, which we calculated in salts of our own choice. We haven't compared this nucleus's calculated couplings with measured ones.", "The gradients are those of the magnetic state, whose order, uneven filling of the orbitals or slight distortion can give a site a gradient or an asymmetry that the structure's symmetry forbids."], "caution": "The crystal's structure or ground state is in some doubt; see the notes after the results.", "structure": {"cell": {"a": 3.521, "c": 3.797}, "sites": [["V", "1a", 0, 0, 0], ["Ni", "2e", 0, 0.5, 0.5], ["Ru", "1c", 0.5, 0.5, 0]], "relaxed_in": "r²SCAN", "starting_structure": "a calculated one from the Alexandria database"}, "values": {"sites": {"Ru": {"isomer_shift_mm_per_s": 0.07, "quadrupole_coupling_mm_per_s": -0.55, "Vzz_1e21_V_per_m2": -7.12, "asymmetry": 0, "Vzz_axis": "along c", "contact_hyperfine_field_T": null}}}, "ground_state": {"method": "r²SCAN", "program": "dft", "energy_above_hull_meV_per_atom": 4, "magnetic_order": "ferrimagnetic"}, "notes_on_the_results": {"notes": ["At Ru the calculation gives a contact hyperfine field of −8.1 T, counted as positive along the crystal's net spin moment.", "By Löwdin's projections, Ru's d orbitals hold 7.46 electrons, and dxy + dx²−y² − (dxz + dyz)/2 − dz² is +0.01, with z along the axis of Vzz. These counts move charge from anions to cations, so they compare only between sites with like neighbours, and to about 0.03 electron. A positive imbalance makes Vzz more positive, but uneven p orbitals, which aren't counted, often outweigh it.", "The remaining notes are on the crystal's structure and ground state.", "DFT often gives a metal weak moments that the real one lacks, so this one's may not be real."]}, "run_times": {"this_property": ["r²SCAN single point with electric field gradients, 2 runs (4 atoms, spin-polarised): 41 s (8,092 k-points) and 2.0 min (20,480 k-points) on 16 vCPUs (AMD EPYC).", "r²SCAN single point (4 atoms, 4,400 k-points, spin-polarised): 96 s on 4 vCPUs (AMD EPYC).", "Together these used 49 vCPU-minutes."]}}